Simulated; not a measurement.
{"material": "amorphous SiO₂/largely crystalline HfO₂ with an oxide layer of Te, at 10.9×10¹⁴ cations/cm²", "family": "thinner and thicker dipole layers between amorphous silica and largely crystalline hafnia", "design": {"dopant": "Te", "codopant": null, "share": 50, "cations": 12}, "added_cations_1e14_per_cm2": {"Te": 10.88}, "method": "Learned potentials made this structure. NEP89 quenched the two films, and PET-MAD relaxed them, and then, with every mass set to 25 u, melted the middle of the stack at 5000 K, held it at 3200 K for 4.5 ps, cooled it to 1400 K in 9 ps and then to 100 K, and relaxed it. r²SCAN at 500 eV (PAW, Γ point, dipole correction) then relaxed it for up to 12 steps, towards 0.12 eV/Å. Atoms tagged 0 stayed where the potentials put them, and those tagged 2 moved as one body. The undoped stacks' and crystalline oxides' values were calculated beforehand in the DFT code, with the same PAW files. A threshold shift is the vacuum step of a blank, which is the same stack with a layer of HfO₂, less this stack's. The blank's layer has as many cations as this one. What HSE06 adds to the blank is taken from a blank with eight. No cell was tested for whether bonds still join the silica to the hafnia.", "check_against_measurements": "At this dose the method failed its check. With La, Al and Y, mean shifts from the blank were 0.37 V off, where predicting no shift gives 0.29, though the three came out in the measured order. From the stack with no layer, which wasn't the check's zero, they were 0.20 V off. The measured values were interpolated or scaled from other doses, and the other elements and quantities are unchecked at this one. No measured shift was compared for Te.", "limits": "There is no silicon channel, gate metal or fixed charge, and the layer was put at the interface by hand. The potentials have no explicit long-range electrostatics. PET-MAD's energies favour large dipoles more than r²SCAN's do, so it probably exaggerates differences between layers. The slab's free faces can set its gap. The melt's height is fixed by an assumed volume for each oxide, which the added thickness mostly repeats.", "note": "This is one small glass. Its step scatters from glass to glass by 0.6 to 1.2 V, depending on the layer, so only the mean of many is a prediction. A state's shares are as the DFT code divides it among the atoms, and another division would give other shares.", "zero_of_the_shifts": "The blank only adds HfO₂ to HfO₂, which should shift nothing, yet its vacuum step lies 0.41 ± 0.05 V from that of the stack with no layer, for an unknown cause. So the zero of these shifts is unsure by about that much, and those from the blank were mostly more negative than the measured ones.", "threshold_shift_of_all_cells_V": {"mean": -0.941, "standard_error": 0.08, "cells": 128, "mean_from_the_stack_with_no_layer": -0.531}, "r2SCAN": {"vacuum_step_hafnia_less_silica_eV": 0.143, "slab_gap_eV": 2.207, "highest_filled_state_shares": {"Si": 0.0, "O": 0.95, "Hf": 0.04, "Te": 0.0}, "lowest_empty_state_shares": {"Si": 0.0, "O": 0.42, "Hf": 0.02, "Te": 0.55}, "threshold_shift_V": -1.748, "largest_force_left_eV_per_angstrom": 0.164, "dopants": {"Te": {"effective_coordination_number": 3.32, "oxygen_bond_angstrom": 1.933, "share_of_its_oxygens_on_Si": 0.17, "share_of_its_oxygens_on_Hf": 0.54}}, "Si_O_Si_bridges": 44, "oxygens_on_one_Si": 8, "O_O_bonds": 0}, "structure_from_the_learned_potentials": {"cell_angstrom": [10.5, 10.5, 32.0], "elements": "Si Si Si O Si O Si O O O O Si Si Si Si O O Si O Si Si O O Si O Si O O Si O O Si O Si O Si Si O Si Si Si O O O O O O O O Si O O O O Si O O O O O O O O O O O O O O O O O O Hf Hf O O O O O O O O O Hf O O O O O O O O Hf O O O Hf O Hf O O Hf O Hf Hf Hf O O O Hf O O Hf Hf O O Hf O O Hf Hf O O O Hf Hf O O Hf Hf O Hf O O O O Hf Hf O O Hf O O O O Te O Te Te Te Te Te O Te O O O O Te O O O Te Te O O O O Te O O O Te O O O O O O", "tags": "101111000111011101011101101001101000010001110000010101001001000001010111211112112111222122212111221211221122222222112222112121111211212112121221111111111111111111111111111111111111", "positions_angstrom": [[3.691, 10.251, 11.14], [4.583, 10.281, 6.352], [4.438, 7.159, 10.712], [0.212, 0.575, 11.784], [0.903, 9.609, 11.604], [8.428, 3.982, 10.294], [7.96, 3.932, 8.738], [3.571, 0.845, 5.594], [2.392, 4.998, 7.856], [5.01, 4.26, 13.854], [5.798, 6.873, 9.889], [9.038, 8.34, 12.192], [2.43, 1.911, 6.111], [4.882, 2.554, 10.856], [4.049, 4.825, 12.701], [2.912, 0.496, 9.92], [4.439, 0.126, 7.955], [2.527, 6.08, 14.814], [9.932, 1.533, 7.61], [7.828, 3.456, 11.692], [9.118, 0.751, 11.556], [2.436, 9.825, 12.109], [4.771, 2.489, 9.133], [10.252, 6.693, 16.112], [4.565, 6.268, 12.066], [3.667, 1.329, 8.756], [3.153, 6.604, 9.927], [2.744, 3.464, 5.683], [8.448, 7.494, 6.909], [0.11, 8.6, 12.622], [7.947, 4.58, 12.839], [3.612, 7.319, 6.639], [0.99, 5.99, 15.305], [7.721, 10.218, 6.17], [0.664, 5.128, 5.99], [2.115, 6.365, 8.688], [6.062, 6.389, 8.377], [8.611, 2.112, 12.267], [2.249, 4.91, 6.231], [8.604, 1.15, 8.464], [9.87, 1.815, 6.006], [2.618, 5.199, 13.423], [0.634, 8.989, 10.104], [9.08, 7.565, 10.765], [9.361, 3.34, 5.669], [0.924, 1.578, 5.542], [7.606, 2.42, 8.279], [9.434, 7.773, 8.187], [8.337, 8.736, 5.868], [10.202, 7.703, 9.59], [4.711, 6.505, 7.517], [3.884, 3.674, 11.507], [7.852, 10.403, 7.783], [8.4, 9.88, 12.083], [9.651, 4.77, 6.413], [9.295, 4.494, 7.985], [0.677, 6.426, 9.414], [6.132, 10.405, 5.825], [3.072, 6.178, 5.583], [10.093, 3.023, 16.237], [4.128, 8.732, 6.053], [7.008, 7.414, 7.603], [8.808, 6.131, 6.078], [6.715, 4.896, 8.367], [2.352, 7.602, 7.649], [9.366, 10.196, 20.728], [8.712, 0.802, 5.427], [4.425, 8.808, 10.934], [2.51, 1.845, 7.738], [8.872, 0.849, 9.989], [8.147, 7.573, 13.263], [7.225, 3.765, 15.394], [8.603, 1.671, 26.5], [3.806, 6.853, 22.365], [0.185, 1.453, 20.799], [5.737, 2.641, 20.171], [9.746, 1.485, 22.845], [8.573, 3.422, 24.545], [7.19, 4.667, 22.035], [8.995, 7.244, 20.915], [0.918, 8.657, 26.573], [1.724, 0.636, 21.595], [4.678, 5.064, 22.948], [7.376, 8.855, 22.553], [4.728, 5.16, 25.029], [8.607, 8.664, 26.509], [8.57, 10.411, 24.553], [9.929, 8.522, 23.002], [5.847, 3.413, 24.733], [3.357, 1.664, 26.512], [8.576, 6.922, 24.544], [4.484, 1.534, 22.869], [0.603, 6.916, 24.744], [1.816, 4.395, 21.079], [1.622, 2.632, 19.677], [9.545, 5.413, 22.881], [3.359, 8.655, 26.5], [7.317, 6.913, 26.126], [2.411, 4.784, 18.938], [9.983, 5.168, 25.031], [4.882, 3.204, 16.74], [7.654, 3.633, 18.515], [7.312, 3.417, 26.126], [3.324, 6.893, 24.552], [7.843, 6.735, 22.497], [8.121, 0.277, 22.483], [9.983, 8.663, 25.042], [3.318, 10.416, 24.555], [3.318, 3.404, 24.546], [3.357, 5.151, 26.506], [9.984, 1.665, 25.038], [0.916, 1.666, 26.568], [0.914, 5.165, 26.564], [7.315, 10.415, 26.134], [5.974, 8.914, 21.098], [3.624, 1.212, 18.613], [0.595, 3.415, 24.747], [2.068, 10.411, 26.143], [6.168, 8.661, 26.557], [0.596, 10.412, 24.76], [5.412, 3.241, 22.23], [3.263, 10.29, 22.381], [6.162, 5.164, 26.555], [7.24, 9.119, 15.344], [8.604, 5.172, 26.496], [0.63, 7.364, 21.988], [3.792, 3.264, 19.006], [3.287, 1.31, 15.368], [4.686, 8.726, 22.894], [2.067, 6.907, 26.136], [5.488, 5.071, 15.708], [5.038, 4.856, 18.91], [4.726, 1.665, 25.035], [7.166, 8.572, 19.475], [6.164, 1.67, 26.559], [6.656, 5.939, 17.157], [7.139, 2.083, 22.789], [4.735, 8.659, 25.033], [8.762, 3.489, 22.466], [5.842, 10.414, 24.749], [1.929, 2.83, 17.151], [2.067, 3.411, 26.134], [5.849, 6.909, 24.735], [1.97, 5.78, 22.51], [8.58, 2.349, 20.685], [6.803, 0.326, 20.872], [1.269, 2.266, 15.422], [4.197, 9.815, 20.556], [5.14, 1.721, 15.574], [7.285, 1.789, 19.441], [2.878, 9.489, 15.018], [9.088, 9.882, 15.667], [4.4, 10.087, 18.299], [10.148, 8.264, 15.614], [8.832, 4.192, 14.608], [8.756, 10.043, 17.427], [5.876, 6.789, 14.719], [6.348, 2.97, 11.31], [0.672, 5.88, 20.252], [0.323, 3.281, 18.254], [10.397, 6.567, 17.686], [3.553, 5.549, 15.925], [3.281, 6.828, 20.41], [1.85, 6.845, 19.05], [9.112, 8.633, 19.525], [4.674, 1.018, 11.531], [5.957, 6.94, 21.529], [10.089, 1.608, 18.717], [8.938, 5.892, 15.467], [6.841, 5.341, 18.912], [2.902, 7.629, 14.482], [0.881, 8.317, 20.091], [2.258, 8.435, 22.472], [6.364, 8.332, 13.857], [4.69, 9.679, 14.565], [0.743, 0.523, 15.713], [3.662, 3.527, 21.016], [0.19, 3.386, 21.582], [3.136, 9.31, 16.958], [5.612, 0.506, 16.97]]}, "structure_after_r2SCAN": {"cell_angstrom": [10.5, 10.5, 32.0], "elements": "Si Si Si O Si O Si O O O O Si Si Si Si O O Si O Si Si O O Si O Si O O Si O O Si O Si O Si Si O Si Si Si O O O O O O O O Si O O O O Si O O O O O O O O O O O O O O O O O O Hf Hf O O O O O O O O O Hf O O O O O O O O Hf O O O Hf O Hf O O Hf O Hf Hf Hf O O O Hf O O Hf Hf O O Hf O O Hf Hf O O O Hf Hf O O Hf Hf O Hf O O O O Hf Hf O O Hf O O O O Te O Te Te Te Te Te O Te O O O O Te O O O Te Te O O O O Te O O O Te O O O O O O", "tags": "101111000111011101011101101001101000010001110000010101001001000001010111211112112111222122212111221211221122222222112222112121111211212112121221111111111111111111111111111111111111", "positions_angstrom": [[3.675, 10.236, 11.138], [4.583, 10.281, 6.352], [4.425, 7.149, 10.725], [0.184, 0.521, 11.8], [0.886, 9.563, 11.623], [8.43, 3.952, 10.291], [7.96, 3.932, 8.738], [3.571, 0.845, 5.594], [2.392, 4.998, 7.856], [5.054, 4.139, 13.698], [5.781, 6.852, 9.89], [9.019, 8.272, 12.2], [2.43, 1.911, 6.111], [4.871, 2.545, 10.852], [4.022, 4.766, 12.662], [2.91, 0.477, 9.903], [4.439, 0.126, 7.955], [2.514, 5.749, 14.912], [9.932, 1.533, 7.61], [7.828, 3.407, 11.687], [9.092, 0.678, 11.548], [2.422, 9.793, 12.095], [4.771, 2.489, 9.133], [10.231, 6.339, 16.205], [4.509, 6.248, 12.07], [3.667, 1.329, 8.756], [3.143, 6.61, 9.919], [2.744, 3.464, 5.683], [8.448, 7.494, 6.909], [0.094, 8.54, 12.622], [8.035, 4.495, 12.852], [3.612, 7.319, 6.639], [0.986, 5.607, 15.439], [7.721, 10.218, 6.17], [0.664, 5.128, 5.99], [2.115, 6.365, 8.688], [6.062, 6.389, 8.377], [8.554, 2.029, 12.242], [2.249, 4.91, 6.231], [8.604, 1.15, 8.464], [9.87, 1.815, 6.006], [2.598, 5.06, 13.414], [0.622, 8.953, 10.113], [9.075, 7.495, 10.767], [9.361, 3.34, 5.669], [0.924, 1.578, 5.542], [7.606, 2.42, 8.279], [9.434, 7.773, 8.187], [8.337, 8.736, 5.868], [10.191, 7.674, 9.599], [4.711, 6.505, 7.517], [3.842, 3.671, 11.419], [7.852, 10.403, 7.783], [8.379, 9.8, 12.047], [9.651, 4.77, 6.413], [9.295, 4.494, 7.985], [0.668, 6.402, 9.392], [6.132, 10.405, 5.825], [3.072, 6.178, 5.583], [10.053, 2.735, 16.33], [4.128, 8.732, 6.053], [7.008, 7.414, 7.603], [8.808, 6.131, 6.078], [6.715, 4.896, 8.367], [2.352, 7.602, 7.649], [8.891, 9.867, 20.948], [8.712, 0.802, 5.427], [4.419, 8.795, 10.935], [2.51, 1.845, 7.738], [8.883, 0.809, 9.973], [8.17, 7.479, 13.283], [7.295, 3.418, 15.267], [8.117, 1.352, 26.759], [3.328, 6.532, 22.646], [-0.264, 1.124, 21.038], [5.347, 2.414, 20.465], [9.279, 1.158, 23.084], [8.087, 3.103, 24.804], [6.727, 4.342, 22.334], [8.516, 6.931, 21.157], [0.433, 8.338, 26.832], [1.264, 0.311, 21.854], [4.211, 4.76, 23.218], [6.904, 8.524, 22.814], [4.242, 4.84, 25.288], [8.121, 8.344, 26.768], [8.084, 10.091, 24.812], [9.447, 8.201, 23.246], [5.362, 3.094, 24.992], [2.872, 1.345, 26.771], [8.09, 6.602, 24.803], [4.016, 1.21, 23.11], [0.117, 6.597, 25.003], [1.35, 4.108, 21.353], [1.248, 2.279, 19.948], [9.086, 5.1, 23.122], [2.873, 8.335, 26.759], [6.831, 6.593, 26.385], [1.962, 4.455, 19.19], [9.497, 4.848, 25.29], [4.966, 2.747, 16.453], [7.225, 3.197, 18.7], [6.826, 3.098, 26.385], [2.838, 6.574, 24.811], [7.371, 6.414, 22.768], [7.655, -0.058, 22.767], [9.497, 8.343, 25.302], [2.832, 10.097, 24.814], [2.833, 3.085, 24.805], [2.871, 4.831, 26.765], [9.498, 1.346, 25.297], [0.43, 1.346, 26.827], [0.428, 4.846, 26.823], [6.829, 10.095, 26.393], [5.51, 8.576, 21.349], [3.52, 0.913, 18.81], [0.11, 3.096, 25.006], [1.582, 10.092, 26.402], [5.682, 8.341, 26.816], [0.111, 10.093, 25.019], [4.973, 2.942, 22.542], [2.812, 9.976, 22.632], [5.676, 4.844, 26.814], [7.216, 8.836, 15.439], [8.118, 4.852, 26.755], [0.154, 7.043, 22.257], [3.346, 2.898, 19.356], [3.266, 0.911, 15.468], [4.214, 8.417, 23.136], [1.581, 6.588, 26.395], [5.493, 4.599, 15.649], [4.6, 4.354, 18.762], [4.241, 1.345, 25.294], [6.716, 8.306, 19.721], [5.679, 1.351, 26.818], [6.493, 5.446, 17.257], [6.696, 1.762, 23.048], [4.249, 8.339, 25.292], [8.315, 3.168, 22.722], [5.356, 10.095, 25.008], [1.751, 2.409, 17.485], [1.581, 3.092, 26.393], [5.363, 6.59, 24.994], [1.471, 5.453, 22.796], [8.141, 2.027, 20.912], [6.305, 0.028, 21.167], [1.284, 2.043, 15.651], [3.738, 9.453, 20.738], [5.162, 1.096, 15.621], [6.811, 1.429, 19.746], [2.769, 9.188, 15.176], [9.097, 9.522, 15.756], [4.152, 9.728, 18.5], [10.202, 7.922, 15.732], [8.895, 3.941, 14.576], [8.775, 9.67, 17.499], [5.999, 6.441, 14.823], [6.337, 2.972, 11.281], [0.206, 5.547, 20.475], [0.037, 2.918, 18.445], [10.261, 6.146, 17.78], [3.557, 5.057, 15.901], [2.79, 6.401, 20.716], [1.42, 6.505, 19.298], [8.668, 8.296, 19.787], [4.653, 1.01, 11.53], [5.498, 6.619, 21.776], [9.743, 1.292, 18.929], [8.928, 5.607, 15.47], [6.379, 4.866, 19.008], [2.898, 7.311, 14.762], [0.375, 7.969, 20.324], [1.782, 8.116, 22.703], [6.342, 8.007, 13.982], [4.613, 9.32, 14.778], [0.694, 0.31, 15.743], [3.231, 3.266, 21.301], [-0.258, 3.053, 21.81], [2.883, 9.054, 17.116], [5.425, 0.08, 17.197]]}, "run_times": ["melt and quench of 2 cells with the learned potential PET-MAD, 64 runs (180 atoms): 2,871 to 10,060 s each on 4 vCPUs (AMD EPYC, Intel Xeon).", "r²SCAN relaxation, 128 runs (180 atoms): 181 to 1,734 s each on 16 vCPUs (AMD EPYC, Intel Xeon).", "HSE06 single point, 4 runs (180 atoms): 1,315 to 2,470 s each on 16 vCPUs (Intel Xeon)."]}